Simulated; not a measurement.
{"defect": "a dangling bond on Si, backed by two Si and one Ge", "passivant": "H", "place": "0.9 Å into the Si₀.₇₅Ge₀.₂₅ from interface 2, strained Si₀.₇₅Ge₀.₂₅(110) under SiO₂", "stack": "SiO₂ on strained Si₀.₇₅Ge₀.₂₅(110)", "series": ["one dangling bond's passivants (at H125, a dangling bond on Si, backed by two Si and one Ge) in a stack of SiO₂ on strained Si₀.₇₅Ge₀.₂₅(110), by the passivant", "H on the dangling bonds in a stack of SiO₂ on strained Si₀.₇₅Ge₀.₂₅(110)", "H, at the dangling bond that H125 leaves in a stack of SiO₂ on Si(110), and in stacks of the same bonding, by the channel's share of Ge"], "model": "The clean cell has 231 atoms and is 10.9 × 11.5 Å in the plane. It repeats 19 Å of Si₀.₇₅Ge₀.₂₅ and 12 Å of amorphous SiO₂, with no vacuum. In the plane the Si₀.₇₅Ge₀.₂₅ has r²SCAN's lattice constant of Si (a = 5.444 Å). The alloy has its share of Ge in each plane, at random, but its atoms that bond to the film's anions are all Si, and so are those that bear H. Its band edges are those of a 16-atom cell, which in r²SCAN lay within 0.06 eV (about 10% of the gap) of the mean of six random 64-atom ones. The film is one small, fully bonded network of about 2.3 g/cm³, which stands in for the glass. The channel's atoms with one, two and three bonds to O number 10, 1 and 0 at interface 1, and 10, 0 and 0 at interface 2. The cell has the bonds of a model of SiO₂ on Si(110). That is one of 48 networks that were annealed by switching bonds under a model of springs, with six H atoms on chosen sorts of site. The learned potential PET-MAD relaxed the lowest, and r²SCAN chose among eight for a low energy, a clean gap, a small field in the channel and a usual density. The cell was aged until 47 anneals and pushes with PET-MAD proposed nothing that r²SCAN put 0.01 eV lower. r²SCAN then relaxed its atoms and its period. A real interface has many local structures, and this is only one.", "method": "Plane-wave PAW DFT in our DFT code, with waves that fade out about a cutoff of 510 eV and end at 561, the one k-point (¼, ¼, ¼) and 0.01 eV of Gaussian smearing. The meta-GGA r²SCAN and the screened hybrid HSE06 each relaxed all the atoms, at a fixed lattice. The learned potential PET-MAD, which knows no charge, relaxed 10 starts of the bare defect and 13 with the passivant, and proposed their forms. Rough neutral single points, and then the relaxed states' orbitals, suggested which charges could be stable with the Fermi level between about -1.6 and 2.5 eV on HSE06's scale below. No charge past ±4 was tried, nor past ±2 in a cell that differs from the clean one only by an O atom or an added H. r²SCAN relaxed the likeliest forms, and any that were built by rule, with the charge +1, 0 or −1 when bare and 0 with the passivant. In each charge that the passivated one held, it also relaxed any new form among the lowest two that another learned potential found from those forms and 32 or more distortions. HSE06 relaxed the lowest of them, and further starts. Each charge's lowest state was then solved again with a free spin and a search for lower electronic states. A charge counts only if it stays at the defect, and its periodic images are removed by this study's own solution of Komsa and Pasquarello's model for layered dielectrics. The single points are only of the charges that HSE06 holds. So small a cell can't show a shallow level. A layer's band edges are calculated apart, in the same functional on a k-mesh, and lined up by the potential at its inner atoms. They are the bulk material's, and lack a thin layer's confinement, though a monolayer's are those of the lone sheet. A crystal's have r²SCAN's shift from spin–orbit coupling, which nothing else has, and a glass's lie in the tails of its bands. No energy has vibrations or temperature.", "known_errors": "Against 10 measured activation energies of H₂'s reaction with dangling bonds and of the H's loss, with zero-point terms, HSE06 was 0.35 eV off on average (16% of their size). That missed our marks, but beat predicting no change between like cases. The others' mean misses were: HISS 0.36 eV (17%), r²SCAN 0.39 eV (18%). At the Si and Ge of a channel, its barriers counted from H₂ in the gas were on average 0.33 eV too low (21%), and its energies to free an H atom 0.48 eV too high (18%). Some of the measured barriers count from H₂ dissolved in the oxide, which could move that first error by 0.1 eV (6%) either way. Those are all in Si, SiGe, SiC or SiO₂, and no other material's, passivant's or step's energy was checked. r²SCAN's anharmonic X–H stretches were on average 2.6% from 12 measured ones, some of them on free surfaces. That failed our check, as it did no better between like cases than predicting no change. Against 10 measured levels of dangling bonds at Si and SiC under SiO₂, HSE06 was 0.58 eV off on average (28% of the gap). That failed our check, as it did no better between like cases than predicting no change. On Si its +1/0 levels were on average 0.31 eV too low (28%), and its 0/−1 levels 0.13 eV too high (12%). On SiC those of a C adatom over a second-layer C, which may not be the measured centre, were 2.01 eV too high (62%). Against 46 measured levels of main-group defects in bulk crystals, placed in the middle of such stacks' channels, HSE06 gave a value for 43, and was 0.13 eV off on average (7% of the gap). That missed our marks, but beat predicting no change between like cases. Against 24 measured levels of transition metals placed likewise, HSE06 was 0.18 eV off on average (13% of the gap). That passed our check. Against 9 measured levels in insulators, which are less surely assigned, HSE06 gave a value for 7, and was 0.54 eV off on average (8% of the insulator's calculated gap), mostly too low. That missed our marks, but beat predicting no change between like cases. Against 36 measured valence offsets at insulators, HSE06 was 0.73 eV off on average (36% of their size), mostly too low. That missed our marks, but beat predicting no change between like cases. HSE06's isotropic hyperfine couplings were a median of 22% from 9 measured ones. That missed our marks, but beat predicting no change between like cases. A 4×4 k-mesh moved r²SCAN's formation energies of seven defects by up to 0.03 eV (about 1%) in a stack on Si that is 12 Å wide, and a Si vacancy's by 0.18 eV (about 5%) in one of 11 Å. The search for forms had one round unless the method says two, and it can miss a lower one, above all in a glass. After one round, a harder search put some charge over 0.1 eV lower in r²SCAN in 18 of 70 random defects, by 0.55 eV on average (19% of those formation energies) and up to 1.3. After two, a third round did so in 8 of 50 others, by 0.47 eV on average (23% of those formation energies) and up to 1.0. A state with fewer than two unpaired electrons had our DFT code's light search for lower electronic states, and its standard one lowered none of 180 such states. In 139 defects, VASP's r²SCAN levels on the same structures differed by 0.02 eV on average (0.8% of the first layer's HSE06 gap). In 73 cases drawn at random, a wider search from another seed found a passivated form over 0.1 eV lower in r²SCAN for 21, by up to 3.44 eV (74% of its binding energy). In 69 cases, VASP's r²SCAN binding energy on the same structures differed by 0.03 eV on average (0.5%).", "notes": ["The passivated site is the clean stack's own, which was built round this H.", "In each charge the search preferred forms in which the passivant stays as a cap on that atom. One with other bonds can be lower.", "The lone interstitial: In HSE06's charge +1 it brings the new bonds Si57–H232 and Si65–H232. In HSE06's charge −1 it brings the new bond Si65–H232.", "Bare: At a level outside the gap of Si₀.₇₅Ge₀.₂₅, one of the two charges would in time give its carrier to those bands. It stays at the defect here, since this thin cell's gap is wider or its own atoms hold it.", "With the passivant: No other charge was run, as no form had an orbital at the defect that could take one in that range. This cell can't show a shallow level."], "conventions": "Edges, levels and orbitals count from each functional's own valence edge of Si₀.₇₅Ge₀.₂₅, where that layer comes nearest to the bare defect, though a lone interstitial inside that layer counts from the edge at its own place. A built-in field makes that edge vary with depth, which moves any energy that changes the charge. A binding energy is what it takes to remove the passivant, and a reaction energy is negative where passivation gives energy off. An energy at an edge or at mid-gap has the Fermi level there in Si₀.₇₅Ge₀.₂₅, and each defect in its lowest held charge. Atoms keep their numbers in the clean stack, added ones follow those, and z runs across the layers. Each near atom is at its periodic image nearest the defect, so a bond may cross the cell's edge. An IAO charge is an atom's charge in our DFT code's intrinsic atomic orbitals.", "band_edges_eV": {"HSE06": {"Si₀.₇₅Ge₀.₂₅": {"valence": 0.0, "conduction": 0.9}, "amorphous SiO₂": {"valence": -3.87, "conduction": 3.61}}, "HISS": {"Si₀.₇₅Ge₀.₂₅": {"valence": 0.0, "conduction": 1.16}, "amorphous SiO₂": {"valence": -4.39, "conduction": 4.16}}, "TASK": {"Si₀.₇₅Ge₀.₂₅": {"valence": 0.0, "conduction": 0.82}, "amorphous SiO₂": {"valence": -3.63, "conduction": 4.87}}, "r²SCAN": {"Si₀.₇₅Ge₀.₂₅": {"valence": 0.0, "conduction": 0.55}, "amorphous SiO₂": {"valence": -3.26, "conduction": 3.1}}, "G₀W₀ from HSE06, in the bulk crystal, on HSE06's scale, with no like correction to the defect's levels": {"known_error": "G₀W₀'s edges aren't shown to be better than the hybrids'. It has no vertex terms or vibrations, its gap of Si is 1.41 eV, or 26% over the 1.12 measured at room temperature, and a start from r²SCAN made seven crystals' gaps 6 to 15% narrower.", "Si₀.₇₅Ge₀.₂₅": {"valence": -0.55, "conduction": 0.61}}}, "binding_energy_eV": {"against a free H atom": {"with both in charge 0": {"HSE06": 3.31, "HISS": 3.39, "r²SCAN": 3.34}, "at the valence edge": {"HSE06": 3.31, "HISS": 3.36, "r²SCAN": 3.34}, "at mid-gap": {"HSE06": 3.31, "HISS": 3.39, "r²SCAN": 3.34}, "at the conduction edge": {"HSE06": 3.31, "HISS": 3.39, "r²SCAN": 3.34}}, "against interstitial H, as found at one place 9.5 Å into the Si₀.₇₅Ge₀.₂₅": {"at the valence edge, where HSE06 gives that the charge +1": {"HSE06": 2.15, "r²SCAN": 2.27}, "at mid-gap, where HSE06 gives that the charge +1": {"HSE06": 2.6, "r²SCAN": 2.55}, "at the conduction edge, where HSE06 gives that the charge −1": {"HSE06": 2.21, "r²SCAN": 2.28}}}, "reaction_energy_at_mid-gap_eV": {"exchanging atoms with H₂ molecules": {"HSE06": -1.05, "HISS": -1.12, "r²SCAN": -1.0}}, "effect on the gap of Si₀.₇₅Ge₀.₂₅": {"bare, it has a deep level in the gap; with the passivant, it is neutral across the gap": ["HSE06", "HISS"], "bare, it is neutral across the gap; with the passivant, it is neutral across the gap": ["r²SCAN"]}, "lowest_held_charges_as_the_Fermi_level_rises_through_that_gap": {"bare": {"HSE06": ["0", "−1"], "HISS": ["+1", "0"], "TASK": ["0", "−1"], "r²SCAN": ["0"]}, "passivated": {"HSE06": ["0"], "HISS": ["0"], "r²SCAN": ["0"]}}, "charge_transition_levels_eV": {"bare": {"+1/0": {"HSE06": -0.03, "HISS": 0.03, "TASK": -0.25, "r²SCAN": -0.22}, "0/−1": {"HSE06": 0.89, "HISS": 1.21, "TASK": 0.78, "r²SCAN": 0.67}}, "passivated": "No deep level was found."}, "agreement_of_the_functionals": {"spread_of_the_binding_energy_at_mid-gap": "0.08 eV, or 2% of HSE06's binding energy", "all_give_the_reaction_with_the_elements_one_sign": true, "all_give_one_effect_on_the_gap": false}, "bare_at_mid-gap_in_HSE06": [{"charge": "0", "net_spin_moment_mu_B": 1, "atoms": [{"atom": "Si2", "bonds_angstrom": {"Si10": 2.324, "Si5": 2.325, "Ge24": 2.339}, "bond_angles_degrees": [112.6, 113.3, 115.4], "iao_charge": -0.1, "iao_charge_in_the_clean_stack": 0.0}], "largest_move_of_a_host_atom_angstrom": {"within 5 Å": 0.07, "beyond": 0.04}, "hirshfeld_spins": {"Si2": 0.54}, "hyperfine_couplings_MHz": [{"atom": "Si2", "isotope": "Si-29", "isotropic": -243.6, "principal_values": [-383.8, -174.6, -172.6]}, {"atom": "Si21", "isotope": "Si-29", "isotropic": -37.5, "principal_values": [-45.4, -34.4, -32.6]}, {"atom": "Si16", "isotope": "Si-29", "isotropic": -28.3, "principal_values": [-35.6, -25.5, -23.9]}, {"atom": "Si5", "isotope": "Si-29", "isotropic": 9.9, "principal_values": [3.9, 12.3, 13.4]}], "localised_orbitals": [{"eV": -0.2, "spin": "up", "filling": 1.0, "share_on_the_near_atoms": 0.58, "largest_shares": {"Si2": 0.29}}, {"eV": 1.21, "spin": "down", "filling": 0.0, "share_on_the_near_atoms": 0.68, "largest_shares": {"Si2": 0.35}}], "included_correction_for_periodic_images_eV": 0.0}], "passivated_in_HSE06": [{"charge": "0", "net_spin_moment_mu_B": 0, "atoms": [{"atom": "Si2", "bonds_angstrom": {"H125": 1.482, "Si10": 2.337, "Si5": 2.343, "Ge24": 2.352}, "bond_angles_degrees": [105.6, 105.7, 108.2, 111.0, 112.2, 113.5], "iao_charge": 0.0, "iao_charge_in_the_clean_stack": 0.0}, {"atom": "H125", "bonds_angstrom": {"Si2": 1.482}, "iao_charge": -0.06, "iao_charge_in_the_clean_stack": -0.06}], "distances_across_the_defect_angstrom": {"Si2–H125": 1.48}, "largest_move_of_a_host_atom_angstrom": {"within 5 Å": 0.0, "beyond": 0.0}, "included_correction_for_periodic_images_eV": 0.0, "near_atoms_angstrom": {"H125": [-0.49, 0.02, -0.56], "Si2": [0.49, -0.02, 0.56], "Si10": [1.77, 1.92, 0.34], "Ge24": [-0.79, -0.03, 2.53], "Si5": [1.74, -1.99, 0.36], "O173": [-2.08, -1.95, -0.63], "O185": [1.32, -0.05, -2.62], "O174": [-2.3, 1.98, -0.9], "O198": [2.24, 1.98, -1.26], "O217": [-0.15, 2.14, -2.47], "O218": [-0.13, -2.15, -2.46], "Si153": [1.35, 1.55, -2.56], "O231": [2.24, -2.08, -1.23], "Si145": [1.39, -1.64, -2.55], "Si135": [-1.27, -2.93, -1.63], "Si144": [-1.31, 2.98, -1.71], "Si7": [-3.33, 1.88, 0.39], "Si3": [-3.29, -1.95, 0.49], "Si21": [3.3, 1.87, 2.18]}}], "hydrogen's_vibrations_in_r²SCAN": {"charge": "0", "stretches_with_only_that_bond's_atoms_moving_per_cm": [{"bond": "Si2–H125", "length_angstrom": 1.483, "with_H": {"harmonic": 2226, "anharmonic_fundamental": 2161}, "with_D": {"harmonic": 1602, "anharmonic_fundamental": 1568}}], "harmonic_modes_of_its_H_with_all_other_atoms_held_per_cm": [658, 688, 2192], "their_zero_point_energy_eV": {"H": 0.219, "D": 0.155}}, "higher_forms_with_the_passivant": {"charge 0": {"r²SCAN": [{"eV_higher": 1.29, "net_spin_moment_mu_B": 0, "new_bonds_angstrom": {"Si10–Si153": 2.38, "Si21–O198": 1.66}, "broken_bonds_angstrom": {"Si10–Si21": 3.1, "Si153–O198": 3.65}}]}}, "run_times": ["r²SCAN relaxation in our DFT code, 37 runs (230 to 232 atoms): 51 to 749 s each on 16 vCPUs (AMD EPYC, AMD EPYC 9755, Intel Xeon, Intel Xeon 6975P-C, Intel Xeon Platinum 8259CL).", "search of the defect's forms with the learned potential PET-MAD, 4 runs (230 to 232 atoms): 248 to 335 s each on 16 vCPUs (AMD EPYC, Intel Xeon).", "r²SCAN single point with a search for lower states in our DFT code, 10 runs (230 to 232 atoms): 135 to 314 s each on 16 vCPUs (AMD EPYC, Intel Xeon, Intel Xeon 6975P-C).", "r²SCAN rough single points on the proposed forms in our DFT code, 10 runs (230 to 232 atoms): 62 to 150 s each on 16 vCPUs (AMD EPYC, AMD EPYC 9755, Intel Xeon, Intel Xeon 6975P-C).", "HSE06 relaxation in our DFT code, 7 runs (231 to 232 atoms): 279 to 903 s each on 16 vCPUs (AMD EPYC, Intel Xeon).", "HSE06 single point with a search for lower states in our DFT code, 4 runs (230 to 231 atoms): 30 to 35 s each on one H200.", "HSE06 relaxation in our DFT code, 3 runs (230 atoms): 16 to 23 s each on one H200.", "HISS single point with a search for lower states in our DFT code, 4 runs (230 to 231 atoms): 48 to 66 s each on one H200.", "TASK single point with a search for lower states in our DFT code, 4 runs (230 to 231 atoms): 118 to 446 s each on 16 vCPUs (AMD EPYC, Intel Xeon).", "relaxations with a learned potential, and not DFT, 7 runs (231 to 232 atoms): 6 to 12 s each on one shared H100.", "HSE06 single point with a search for lower states in our DFT code, 4 runs (231 to 232 atoms): 608 to 1,211 s each on 32 vCPUs (AMD EPYC, AMD EPYC 9755, Intel Xeon).", "HISS single point with a search for lower states in our DFT code (231 atoms): 790 s on 32 vCPUs (AMD EPYC).", "r²SCAN displacements of hydrogen in our DFT code (231 atoms): 911 s on 16 vCPUs (Intel Xeon)."]}